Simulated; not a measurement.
{"formula": "PdAu", "space_group": "C2/m", "property": "optical response and colour of a metal", "method": {"name": "r²SCAN", "program": "dft", "known_error": "In our tests on 21 metals, its reflectance near 633 nm missed the measured one by 4 percentage points in the median, but by 19 to 28 in copper, TiN and AuAl₂, and in an earlier test by 38 in VN."}, "notes": ["The spectrum is that of independent particles, without local fields or spin–orbit coupling. The free electrons' damping isn't calculated, but taken as 0.1 eV. The transitions between bands are smeared by 0.1 eV, and their lifetimes, which would smooth peaks and dips, are left out.", "A reflectance is a flat surface's at normal incidence, and the colour is that of its mirror reflection in daylight. They and ε are means over polarisations. The film is free-standing and has that mean ε, and the sunlight is AM1.5G. The sphere is far smaller than the wavelength, and a value for a range is a mean over photon energy.", "r²SCAN puts the filled d bands of Au too high, so any transitions from them begin too low, in a true metal by some tenths of an eV.", "The lowest plasmon is taken as the first energy at which ε₁ rises through zero with an ε₂ under 2, or under 5 if that zero is sharp. The strongest peak of energy loss can lie far higher. Over 8 eV ε₁ often grazes zero, so the plasmon can be many eV wide, and another zero could have counted. Its energy hasn't been tested against measurement."], "caution": "The crystal's structure or ground state is in some doubt; see the notes after the results.", "structure": {"cell": {"a": 9.417, "b": 2.86, "c": 4.886, "beta": 100.32}, "sites": [["Pd", "4i", 0.1265, 0, 0.3736], ["Au", "4i", 0.3768, 0, 0.1324]], "relaxed_in": "r²SCAN", "starting_structure": "a calculated one from the Alexandria database"}, "values": {"unscreened_plasma_energy_of_free_electrons_eV": 5.58, "least_unscreened_plasma_energy_over_polarisations_eV": 5.2, "polarisation_of_plasmon_and_onset": "in the direction in which the crystal conducts best", "lowest_plasmon_eV": 23.37, "interband_onset_eV": null, "reflectance_percent": {"450 nm": 53, "550 nm": 58, "633 nm": 62, "650 nm": 63}, "permittivity_at_633_nm": {"ε1": -8.1, "ε2": 17}, "interband_ε2": {"0.5 eV": 45, "0.75 eV": 39, "1 eV": 37, "1.25 eV": 31, "1.5 eV": 24, "2 eV": 17, "3 eV": 11, "5 eV": 5.2}, "plasmonic_quality_−ε1/ε2_at_633_nm": 0.47, "colour_CIELAB": {"L*": 81, "a*": 1, "b*": 5, "C*": 5}, "sunlight_absorbed_by_an_opaque_piece_percent": 35, "daylight_through_a_10_nm_film_percent": 27, "width_of_hyperbolic_range_eV": 0.0, "absorption_of_a_small_sphere_in_water_um2_per_um3": {"400 to 700 nm": 20, "700 to 1350 nm": 4.6}, "mean_interband_ε2_from_800_to_2500_nm": 35}, "ground_state": {"method": "r²SCAN", "program": "dft", "energy_above_hull_meV_per_atom": 20, "magnetic_order": "none"}, "notes_on_the_results": {"notes": ["The free electrons' plasma energy is 5.58 eV (5.8 along b, 5.7 at 21° from c and 5.2 at 10° from a). The plasmon is given for light polarised in the direction in which the crystal conducts best. That polarisation's ε₁ first rises through zero at 6.69 eV, but with an ε₂ of 3.9 that is too damped to count as a plasmon. With such a loss a zero counts only if its width is under a fifth of its energy, and this one's width is more than that energy. The lowest zero that is sharp, or has little loss, is the plasmon at 23.37 eV.", "For light polarised in the direction in which the crystal conducts best, the ε₂ of the transitions between bands is already over 1 at 0.3 eV, the lowest energy that is looked at, so no onset is given. A clear window, in which it stays under 1 just above the plasmon, is looked for only where the plasmon lies under 5 eV.", "At 633 nm, depending on the polarisation, the reflectance runs from 60 to 63%, a contrast of 3 points.", "The absorption of a small sphere of it in water has no strong, clear peak between 0.5 and 5 eV, but rises to 85 μm² per μm³ by 5 eV. The sphere's plasmon needs ε₁ near −3.5 and a small ε₂.", "From 5.84 eV to 6.81 eV, ε₁ is negative for one polarisation and positive for another. But to count as hyperbolic it has to be larger in size than ε₂ in both, and no such range is 0.05 eV wide. Within that stretch it comes nearest at 5.99 eV, where ε is −0.15 + 4.3i along a and 0.14 + 3.9i perpendicular to the ab plane.", "The remaining notes are on the crystal's structure and ground state.", "The crystal lies 20 meV per atom above another structure of this formula, one from our own calculations in space group I4_1/amd."]}, "run_times": {"this_property": ["r²SCAN single point with independent-particle optics (4 atoms, 972 k-points, 70 bands, k·p interpolation between the k-points): 5.2 min on 4 vCPUs (Intel Xeon)."]}}